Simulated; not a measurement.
{"formula": "La(OH)2I", "space_group": "P2_1/m", "property": "band gap", "method": {"name": "HSE06, without phonons or spin–orbit coupling, but for the values that name the coupling", "program": "dft", "known_error": "In our tests on crystals other than halides to which it gave 4 to 6 eV, HSE06 missed 14 measured band gaps by 0.4 eV on average, nearly always too narrow, and 28 edges of absorption by as much, either way."}, "notes": ["The change that spin–orbit coupling makes to the gap is from HSE06 made self-consistent with it."], "values": {"band_gap_eV": 4.16, "gap_type": "direct", "valence_top_at": "Γ", "conduction_bottom_at": "Γ", "least_direct_gap_eV": 4.16, "band_gap_with_spin_orbit_eV": 3.82, "least_direct_gap_with_spin_orbit_eV": 3.82}, "structure": {"cell": {"a": 6.574, "b": 4.114, "c": 7.638, "beta": 113.27}, "sites": [["La", "2e", 0.1961, 0.25, 0.3904], ["O", "2e", 0.0637, 0.25, 0.6492], ["O", "2e", 0.6036, 0.25, 0.4341], ["H", "2e", 0.1772, 0.25, 0.7774], ["H", "2e", 0.5992, 0.25, 0.3059], ["I", "2e", 0.7233, 0.25, 0.936]], "relaxed_in": "r²SCAN", "starting_structure": "a calculated one, made by putting other elements into a structure from the Materials Project or the Crystallography Open Database and relaxing it with the learned potential PET-OMat"}, "ground_state": {"method": "r²SCAN", "program": "dft", "energy_above_hull_meV_per_atom": 0, "band_gap_eV": 3.38, "band_gap_with_spin_orbit_eV": 3.07, "magnetic_order": "none"}, "run_times": {"this_property": ["HSE06 single point with band energies (12 atoms, 45 k-points, bands at 8 k-points): 17 s on 16 vCPUs (Intel Xeon).", "HSE06 single point (12 atoms, 24 k-points): 16 s on 16 vCPUs (Intel Xeon).", "HSE06+SOC single point (12 atoms, 24 k-points): 89 s on 16 vCPUs (Intel Xeon).", "Together these used 33 vCPU-minutes."]}}